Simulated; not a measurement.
{"material": "amorphous Hf₀.₈Al₀.₂O₁.₉ on Si", "family": "amorphous insulators on silicon, germanium and other cubic channels", "design": {"channel": "Si", "host": "Hf", "guest": "Al", "share": 0.2, "nitrogen": 0}, "what": "one periodic stack of amorphous Hf₀.₈Al₀.₂O₁.₉ and Si(001), with two interfaces", "formula": "Al8Hf32O92Si88", "method": "A stack is periodic, with two abrupt interfaces on Si(001), and has no native oxide, interlayer, hydrogen or fixed charge. The insulator has just enough extra anions to take the electrons of the faces' cut bonds. The insulator was melted and quenched between the faces by the learned potential PET-MAD, with every mass set to 25 u, under restraints that keep the channel whole, its back bonds free of anions, the anions apart and the film unpolarised. Then r²SCAN relaxed it for up to about eight steps at one k-point, with the channel's inner planes held, and lined up the two sides by the potentials at their atoms. The insulator's edges are medians over 6 cells of the glass alone, which PET-MAD quenched and r²SCAN relaxed. They are from PBE0 with 1/ε∞ of exact exchange, in one snapshot of PET-MAD's zero-point and 300 K vibrations. The channel's edges are HSE06's at r²SCAN's lattice, with the valence edge raised as spin–orbit coupling raises r²SCAN's. The code is our DFT code, but for the channel's lattice and spin–orbit shift and the glass's ε∞, which are VASP's.", "check_against_measurements": {"summary": "This method failed its check, against internal photoemission from one group on 12 channels and photoemission from seven groups on silicon. Between channels, a change in the insulator's conduction edge over the channel's valence edge was 0.68 eV off (root mean square), where 0.5 was allowed and predicting no change gives 0.70. A change of insulator was 0.69 eV off for electrons, against 0.64, and 0.87 for holes, against 0.92. Without silica, both were about twice as far off as predicting no change. Against internal photoemission, the conduction edges of insulators other than silica lay 0.5 eV too low on silicon, on average, and 0.5 eV too high on germanium. Barriers for holes were 0.7 eV too high on average, and Al₂O₃'s and HfO₂'s on silicon 0.9 to 2.3 eV too high. Nine of the alloy channels weren't compared, SiGe among them. The channel's gap, which the barrier for electrons subtracts, is unchecked, as are the density, the permittivity and the bonds.", "properties": {}}, "caveats": ["The potential feels no long-range field, and it sets where the ions near the interface end up, and so the interface's dipole. Melting eight pairs again in r²SCAN moved their mean barriers by up to 0.7 eV, and the standard errors leave that out.", "A stack has a gap if r²SCAN gives it over 0.3 eV at its one k-point. The others are averaged in, and the mean is unsound if they are the majority.", "By our own rule, a cell is partly crystallised if its cations' strongest Bragg peak is over half a perfect crystal's. Glassy ones have 0.15 to 0.4 of it, and some lie between.", "The hybrid's gaps of these glasses can miss those of real films by about 2 eV either way. Silica's is 9.9 eV against a measured 8.9 (Afanas'ev and Stesmans, 2000)."], "against_photoemission": "This very pair wasn't compared. In the check's HfO₂ on Si, the insulator's conduction edge over the channel's valence edge is 0.65 eV below the median of 3 series of measurements (whose values span 0.1 eV), and the barrier for holes is 1.12 eV above the median of 6 series of measurements (whose values span 0.6 eV). In the check's Hf₀.₉Si₀.₁O₂ on Si, the insulator's conduction edge over the channel's valence edge is 0.25 eV below one group's measured value, and the barrier for holes is 0.63 eV above one group's measured value. This design may miss by another amount.", "this_stack": {"electron_barrier_ev": 1.337, "hole_barrier_ev": 3.936, "r2scan_gap_at_one_k_point_ev": 1.275}, "mean_of_all_stacks": {"electron_barrier_ev": 1.448, "hole_barrier_ev": 3.825, "percent_with_a_gap": 100.0}, "partly_crystallised": false, "strongest_bragg_peak_of_the_cations": 0.243, "mean_atom_of_the_channel_faces": {"bonds_to_insulator_anions": 2.0, "bonds_to_insulator_cations": 0.0, "bonds_along_the_face": 0.0, "share_with_under_four_bonds": 0.0}, "largest_force_left_ev_angstrom": 0.074, "quench_ps": 13.8, "structure_from_learned_potential": {"lattice_angstrom": [[10.88, 0.0, 0.0], [0.0, 10.88, 0.0], [0.0, 0.0, 30.058]], "sites_fractional": [["Si", 0.0243, 0.0221, 0.4515], ["Si", 0.2273, 0.2344, 0.4563], ["Si", 0.0354, 0.5306, 0.4514], ["Si", 0.2465, 0.7369, 0.4515], ["Si", 0.522, 0.0185, 0.4579], ["Si", 0.7261, 0.2303, 0.453], ["Si", 0.5201, 0.527, 0.4499], ["Si", 0.7289, 0.7324, 0.4536], ["Si", 0.1306, 0.3778, 0.408], ["Si", 0.3765, 0.1266, 0.4124], ["Si", 0.1326, 0.8788, 0.4078], ["Si", 0.3817, 0.6316, 0.4041], ["Si", 0.6241, 0.3756, 0.408], ["Si", 0.8758, 0.1278, 0.4088], ["Si", 0.6242, 0.8782, 0.4094], ["Si", 0.8792, 0.6298, 0.4093], ["Si", 0.0005, 0.254, 0.3631], ["Si", 0.2558, 0.004, 0.3631], ["Si", 0.002, 0.7547, 0.3629], ["Si", 0.2545, 0.5008, 0.3618], ["Si", 0.4974, 0.2503, 0.3635], ["Si", 0.7523, 0.0002, 0.3633], ["Si", 0.5043, 0.757, 0.3609], ["Si", 0.7535, 0.5012, 0.3635], ["Si", 0.125, 0.125, 0.3167], ["Si", 0.375, 0.375, 0.3167], ["Si", 0.125, 0.625, 0.3167], ["Si", 0.375, 0.875, 0.3167], ["Si", 0.625, 0.125, 0.3167], ["Si", 0.875, 0.375, 0.3167], ["Si", 0.625, 0.625, 0.3167], ["Si", 0.875, 0.875, 0.3167], ["Si", 0.0, 0.0, 0.2715], ["Si", 0.25, 0.25, 0.2715], ["Si", 0.0, 0.5, 0.2715], ["Si", 0.25, 0.75, 0.2715], ["Si", 0.5, 0.0, 0.2715], ["Si", 0.75, 0.25, 0.2715], ["Si", 0.5, 0.5, 0.2715], ["Si", 0.75, 0.75, 0.2715], ["Si", 0.125, 0.375, 0.2262], ["Si", 0.375, 0.125, 0.2262], ["Si", 0.125, 0.875, 0.2262], ["Si", 0.375, 0.625, 0.2262], ["Si", 0.625, 0.375, 0.2262], ["Si", 0.875, 0.125, 0.2262], ["Si", 0.625, 0.875, 0.2262], ["Si", 0.875, 0.625, 0.2262], ["Si", 0.0, 0.25, 0.181], ["Si", 0.25, 0.0, 0.181], ["Si", 0.0, 0.75, 0.181], ["Si", 0.25, 0.5, 0.181], ["Si", 0.5, 0.25, 0.181], ["Si", 0.75, 0.0, 0.181], ["Si", 0.5, 0.75, 0.181], ["Si", 0.75, 0.5, 0.181], ["Si", 0.125, 0.125, 0.1357], ["Si", 0.375, 0.375, 0.1357], ["Si", 0.125, 0.625, 0.1357], ["Si", 0.375, 0.875, 0.1357], ["Si", 0.625, 0.125, 0.1357], ["Si", 0.875, 0.375, 0.1357], ["Si", 0.625, 0.625, 0.1357], ["Si", 0.875, 0.875, 0.1357], ["Si", 0.0057, 0.9961, 0.0925], ["Si", 0.249, 0.25, 0.09], ["Si", 0.9991, 0.5015, 0.0874], ["Si", 0.2513, 0.747, 0.0889], ["Si", 0.5006, 0.9978, 0.0895], ["Si", 0.7495, 0.2514, 0.0887], ["Si", 0.5054, 0.4927, 0.0893], ["Si", 0.7528, 0.7469, 0.0895], ["Si", 0.1231, 0.3713, 0.0428], ["Si", 0.3738, 0.1226, 0.0448], ["Si", 0.1238, 0.8735, 0.0444], ["Si", 0.3768, 0.6153, 0.0454], ["Si", 0.6274, 0.3698, 0.0385], ["Si", 0.8847, 0.1239, 0.0493], ["Si", 0.6223, 0.8675, 0.0446], ["Si", 0.8791, 0.6303, 0.0396], ["Si", 0.0212, 0.2202, 0.9984], ["Si", 0.2297, 0.0162, 0.0004], ["Si", 0.9803, 0.7876, 0.9933], ["Si", 0.2699, 0.4746, 0.9992], ["Si", 0.4712, 0.2606, 0.9955], ["Si", 0.7724, 0.9846, 0.0084], ["Si", 0.5172, 0.7176, 0.9995], ["Si", 0.7346, 0.5225, 0.9949], ["O", 0.1664, 0.3022, 0.8837], ["O", 0.3691, 0.367, 0.9843], ["O", 0.478, 0.6091, 0.7774], ["O", 0.4917, 0.1981, 0.945], ["O", 0.3224, 0.9978, 0.6853], ["O", 0.9725, 0.9614, 0.4969], ["O", 0.0806, 0.3491, 0.77], ["Hf", 0.0365, 0.5474, 0.5616], ["Hf", 0.3722, 0.8637, 0.9101], ["O", 0.3687, 0.2438, 0.8125], ["Hf", 0.6334, 0.0976, 0.9149], ["O", 0.9669, 0.2549, 0.9493], ["Al", 0.2415, 0.2945, 0.5607], ["O", 0.0856, 0.8856, 0.7323], ["O", 0.8346, 0.3125, 0.7328], ["O", 0.1224, 0.1289, 0.4657], ["Al", 0.0793, 0.5122, 0.6753], ["O", 0.6246, 0.2417, 0.5955], ["O", 0.8685, 0.8874, 0.9853], ["Hf", 0.3328, 0.7017, 0.8145], ["Hf", 0.9049, 0.4726, 0.7476], ["Al", 0.5996, 0.894, 0.7682], ["Hf", 0.7157, 0.0848, 0.621], ["Hf", 0.9031, 0.8894, 0.5506], ["O", 0.2086, 0.0912, 0.769], ["O", 0.5499, 0.9702, 0.817], ["O", 0.4492, 0.8984, 0.7441], ["O", 0.5272, 0.7207, 0.554], ["O", 0.7563, 0.9765, 0.5711], ["O", 0.6712, 0.7679, 0.7985], ["O", 0.5659, 0.2243, 0.8671], ["O", 0.5052, 0.4246, 0.6899], ["O", 0.5867, 0.6845, 0.6859], ["O", 0.2659, 0.2873, 0.5044], ["Hf", 0.6488, 0.5683, 0.7945], ["Hf", 0.7306, 0.639, 0.5522], ["Al", 0.1811, 0.4829, 0.7699], ["Hf", 0.8559, 0.7713, 0.8266], ["Hf", 0.4996, 0.0484, 0.6963], ["O", 0.6108, 0.3758, 0.7828], ["O", 0.7631, 0.1507, 0.7964], ["O", 0.9975, 0.4844, 0.5002], ["O", 0.3733, 0.757, 0.6732], ["O", 0.0338, 0.8148, 0.8429], ["O", 0.7628, 0.7779, 0.5046], ["Hf", 0.1162, 0.2088, 0.7285], ["Hf", 0.2095, 0.4841, 0.8891], ["O", 0.6318, 0.18, 0.6783], ["Hf", 0.4798, 0.2883, 0.6402], ["O", 0.3182, 0.4342, 0.7457], ["O", 0.8725, 0.7981, 0.6823], ["O", 0.7919, 0.1562, 0.8809], ["O", 0.6867, 0.4798, 0.8533], ["Hf", 0.848, 0.5287, 0.8873], ["Hf", 0.7914, 0.1357, 0.7285], ["Al", 0.4198, 0.8375, 0.5336], ["O", 0.4186, 0.1167, 0.6218], ["O", 0.8865, 0.9314, 0.7913], ["O", 0.8651, 0.5894, 0.8051], ["O", 0.9773, 0.1042, 0.743], ["O", 0.5505, 0.9382, 0.9063], ["O", 0.3534, 0.8618, 0.5895], ["O", 0.9251, 0.7044, 0.5567], ["O", 0.2817, 0.9599, 0.9544], ["Hf", 0.9957, 0.9277, 0.6698], ["O", 0.9045, 0.5206, 0.6808], ["Hf", 0.3792, 0.0464, 0.8021], ["O", 0.8504, 0.4927, 0.5728], ["O", 0.6267, 0.1241, 0.4672], ["O", 0.2816, 0.68, 0.7483], ["Hf", 0.0727, 0.9629, 0.7936], ["O", 0.1671, 0.843, 0.6536], ["Hf", 0.4258, 0.5322, 0.5574], ["O", 0.6242, 0.621, 0.9833], ["Hf", 0.7079, 0.2957, 0.8352], ["Hf", 0.2671, 0.0138, 0.6227], ["Hf", 0.9909, 0.2323, 0.8852], ["O", 0.3864, 0.2258, 0.6941], ["O", 0.4296, 0.6043, 0.6201], ["O", 0.7573, 0.9219, 0.8611], ["O", 0.0409, 0.7701, 0.9449], ["O", 0.4425, 0.7595, 0.9557], ["O", 0.6727, 0.9842, 0.7291], ["Hf", 0.0377, 0.2281, 0.6207], ["Hf", 0.4121, 0.5841, 0.7058], ["O", 0.6365, 0.6156, 0.469], ["O", 0.7078, 0.6995, 0.6132], ["O", 0.2466, 0.734, 0.8821], ["O", 0.347, 0.0501, 0.8683], ["O", 0.7136, 0.0745, 0.9709], ["O", 0.0342, 0.5745, 0.8861], ["Hf", 0.2448, 0.682, 0.6248], ["O", 0.8914, 0.3584, 0.8542], ["O", 0.1105, 0.0987, 0.6649], ["O", 0.2139, 0.5264, 0.9529], ["O", 0.0041, 0.9439, 0.6018], ["O", 0.4815, 0.962, 0.5054], ["O", 0.2218, 0.5498, 0.8222], ["O", 0.8553, 0.0655, 0.6664], ["O", 0.2382, 0.5928, 0.563], ["O", 0.1285, 0.1199, 0.985], ["Hf", 0.7734, 0.653, 0.6766], ["O", 0.7971, 0.4815, 0.9477], ["O", 0.1377, 0.6375, 0.4629], ["O", 0.2595, 0.8774, 0.7986], ["O", 0.8646, 0.2247, 0.5971], ["O", 0.3752, 0.364, 0.5869], ["O", 0.9995, 0.0843, 0.8442], ["O", 0.7385, 0.5644, 0.7367], ["Al", 0.6045, 0.8618, 0.8563], ["O", 0.3121, 0.7788, 0.4969], ["Hf", 0.4552, 0.3132, 0.7503], ["Hf", 0.3783, 0.2463, 0.8781], ["Al", 0.8346, 0.0447, 0.8343], ["O", 0.4702, 0.7647, 0.8553], ["O", 0.0721, 0.5538, 0.7341], ["Hf", 0.2674, 0.849, 0.7209], ["O", 0.5886, 0.9454, 0.6429], ["O", 0.188, 0.1551, 0.5858], ["O", 0.0775, 0.3388, 0.6735], ["O", 0.0693, 0.6062, 0.6257], ["O", 0.2472, 0.5482, 0.6715], ["O", 0.7708, 0.2928, 0.4995], ["O", 0.4959, 0.1327, 0.7576], ["O", 0.1004, 0.3685, 0.5796], ["Al", 0.0836, 0.7326, 0.8916], ["Hf", 0.5292, 0.7698, 0.6284], ["O", 0.3792, 0.4249, 0.8843], ["Hf", 0.7499, 0.3411, 0.5611], ["O", 0.6189, 0.4844, 0.5582], ["O", 0.7969, 0.6994, 0.8828], ["O", 0.4388, 0.4941, 0.4932]]}, "structure_after_r2scan": {"lattice_angstrom": [[10.88, 0.0, 0.0], [0.0, 10.88, 0.0], [0.0, 0.0, 30.058]], "sites_fractional": [["Si", 0.0225, 0.0225, 0.4515], ["Si", 0.2248, 0.2331, 0.4559], ["Si", 0.0321, 0.529, 0.4505], ["Si", 0.2414, 0.7351, 0.4513], ["Si", 0.5193, 0.0175, 0.4576], ["Si", 0.7232, 0.2279, 0.4532], ["Si", 0.5196, 0.5259, 0.4502], ["Si", 0.7255, 0.732, 0.4536], ["Si", 0.1288, 0.3768, 0.408], ["Si", 0.3745, 0.1262, 0.4126], ["Si", 0.1298, 0.8784, 0.4081], ["Si", 0.3804, 0.6311, 0.4049], ["Si", 0.6228, 0.3742, 0.4085], ["Si", 0.8742, 0.1276, 0.4093], ["Si", 0.6214, 0.8771, 0.4095], ["Si", 0.8766, 0.6299, 0.4096], ["Si", 0.9995, 0.2526, 0.3628], ["Si", 0.2543, 0.0029, 0.3631], ["Si", 0.0011, 0.7538, 0.3628], ["Si", 0.2538, 0.5, 0.3618], ["Si", 0.4964, 0.2492, 0.3634], ["Si", 0.7514, 0.9995, 0.3633], ["Si", 0.5026, 0.7553, 0.3608], ["Si", 0.7518, 0.5005, 0.3635], ["Si", 0.125, 0.125, 0.3167], ["Si", 0.375, 0.375, 0.3167], ["Si", 0.125, 0.625, 0.3167], ["Si", 0.375, 0.875, 0.3167], ["Si", 0.625, 0.125, 0.3167], ["Si", 0.875, 0.375, 0.3167], ["Si", 0.625, 0.625, 0.3167], ["Si", 0.875, 0.875, 0.3167], ["Si", 0.0, 0.0, 0.2715], ["Si", 0.25, 0.25, 0.2715], ["Si", 0.0, 0.5, 0.2715], ["Si", 0.25, 0.75, 0.2715], ["Si", 0.5, 0.0, 0.2715], ["Si", 0.75, 0.25, 0.2715], ["Si", 0.5, 0.5, 0.2715], ["Si", 0.75, 0.75, 0.2715], ["Si", 0.125, 0.375, 0.2262], ["Si", 0.375, 0.125, 0.2262], ["Si", 0.125, 0.875, 0.2262], ["Si", 0.375, 0.625, 0.2262], ["Si", 0.625, 0.375, 0.2262], ["Si", 0.875, 0.125, 0.2262], ["Si", 0.625, 0.875, 0.2262], ["Si", 0.875, 0.625, 0.2262], ["Si", 0.0, 0.25, 0.181], ["Si", 0.25, 0.0, 0.181], ["Si", 0.0, 0.75, 0.181], ["Si", 0.25, 0.5, 0.181], ["Si", 0.5, 0.25, 0.181], ["Si", 0.75, 0.0, 0.181], ["Si", 0.5, 0.75, 0.181], ["Si", 0.75, 0.5, 0.181], ["Si", 0.125, 0.125, 0.1357], ["Si", 0.375, 0.375, 0.1357], ["Si", 0.125, 0.625, 0.1357], ["Si", 0.375, 0.875, 0.1357], ["Si", 0.625, 0.125, 0.1357], ["Si", 0.875, 0.375, 0.1357], ["Si", 0.625, 0.625, 0.1357], ["Si", 0.875, 0.875, 0.1357], ["Si", 0.0042, 0.997, 0.0925], ["Si", 0.2483, 0.2502, 0.0901], ["Si", 0.9982, 0.502, 0.0878], ["Si", 0.2506, 0.7472, 0.0893], ["Si", 0.4999, 0.9983, 0.0899], ["Si", 0.7484, 0.2522, 0.0891], ["Si", 0.504, 0.493, 0.0893], ["Si", 0.752, 0.7475, 0.0896], ["Si", 0.1202, 0.3712, 0.043], ["Si", 0.373, 0.1222, 0.0449], ["Si", 0.1227, 0.8728, 0.0448], ["Si", 0.3734, 0.6149, 0.0454], ["Si", 0.626, 0.3699, 0.0383], ["Si", 0.8808, 0.1239, 0.0492], ["Si", 0.6198, 0.8679, 0.0449], ["Si", 0.8783, 0.6303, 0.0398], ["Si", 0.0183, 0.219, 0.9994], ["Si", 0.2272, 0.0167, 0.0017], ["Si", 0.9779, 0.7882, 0.9946], ["Si", 0.2668, 0.4734, 0.9995], ["Si", 0.4687, 0.2613, 0.9963], ["Si", 0.7694, 0.9836, 0.0086], ["Si", 0.515, 0.7175, 0.0009], ["Si", 0.7318, 0.5245, 0.9961], ["O", 0.157, 0.3045, 0.8843], ["O", 0.3661, 0.3667, 0.9841], ["O", 0.4708, 0.6116, 0.777], ["O", 0.4901, 0.1989, 0.9456], ["O", 0.3109, 0.9996, 0.686], ["O", 0.9683, 0.9631, 0.4973], ["O", 0.0719, 0.3536, 0.7687], ["Hf", 0.0298, 0.5471, 0.5595], ["Hf", 0.3659, 0.8598, 0.9117], ["O", 0.3627, 0.2472, 0.8128], ["Hf", 0.628, 0.0953, 0.9145], ["O", 0.9623, 0.2526, 0.9501], ["Al", 0.2346, 0.293, 0.56], ["O", 0.0759, 0.8893, 0.7317], ["O", 0.8235, 0.3148, 0.7333], ["O", 0.1211, 0.1275, 0.4671], ["Al", 0.0698, 0.5132, 0.674], ["O", 0.6172, 0.2404, 0.5965], ["O", 0.8667, 0.8877, 0.9858], ["Hf", 0.3239, 0.7028, 0.8143], ["Hf", 0.8968, 0.4745, 0.7466], ["Al", 0.5878, 0.8932, 0.7681], ["Hf", 0.7073, 0.0827, 0.6212], ["Hf", 0.894, 0.8879, 0.5489], ["O", 0.1981, 0.0957, 0.7701], ["O", 0.5368, 0.9688, 0.8168], ["O", 0.439, 0.8977, 0.7433], ["O", 0.518, 0.7195, 0.5539], ["O", 0.7488, 0.9747, 0.572], ["O", 0.6608, 0.7696, 0.7996], ["O", 0.5594, 0.2253, 0.867], ["O", 0.4985, 0.4249, 0.6894], ["O", 0.5782, 0.684, 0.6847], ["O", 0.2636, 0.2874, 0.5042], ["Hf", 0.6403, 0.5682, 0.7939], ["Hf", 0.7232, 0.6357, 0.5505], ["Al", 0.1733, 0.488, 0.7686], ["Hf", 0.8469, 0.773, 0.8263], ["Hf", 0.4896, 0.0482, 0.6962], ["O", 0.6032, 0.3776, 0.7829], ["O", 0.7544, 0.1528, 0.7968], ["O", 0.9927, 0.4806, 0.4993], ["O", 0.3649, 0.7573, 0.6726], ["O", 0.0247, 0.8159, 0.8433], ["O", 0.7573, 0.7803, 0.5047], ["Hf", 0.1071, 0.2106, 0.7281], ["Hf", 0.2017, 0.4852, 0.8891], ["O", 0.6227, 0.18, 0.679], ["Hf", 0.4722, 0.2879, 0.6401], ["O", 0.3108, 0.4361, 0.7455], ["O", 0.8639, 0.7954, 0.6821], ["O", 0.7854, 0.1584, 0.8811], ["O", 0.6798, 0.4823, 0.8532], ["Hf", 0.8408, 0.5316, 0.8877], ["Hf", 0.7806, 0.1373, 0.7288], ["Al", 0.4126, 0.8375, 0.5328], ["O", 0.4116, 0.1152, 0.6235], ["O", 0.8773, 0.9335, 0.7913], ["O", 0.8564, 0.5913, 0.8049], ["O", 0.9674, 0.1095, 0.7435], ["O", 0.5402, 0.9379, 0.9062], ["O", 0.3475, 0.8623, 0.5893], ["O", 0.9197, 0.7028, 0.5553], ["O", 0.2781, 0.9595, 0.9553], ["Hf", 0.9857, 0.9262, 0.6688], ["O", 0.8947, 0.5193, 0.6795], ["Hf", 0.3685, 0.05, 0.8027], ["O", 0.8432, 0.4912, 0.5715], ["O", 0.6248, 0.1217, 0.4682], ["O", 0.2725, 0.6796, 0.7481], ["Hf", 0.0638, 0.9652, 0.7934], ["O", 0.1591, 0.843, 0.6531], ["Hf", 0.4181, 0.5304, 0.5571], ["O", 0.6227, 0.6234, 0.9839], ["Hf", 0.7008, 0.2979, 0.8358], ["Hf", 0.2594, 0.0131, 0.6228], ["Hf", 0.9831, 0.2318, 0.886], ["O", 0.3771, 0.2277, 0.6945], ["O", 0.4213, 0.6037, 0.6202], ["O", 0.746, 0.9263, 0.8611], ["O", 0.0376, 0.7702, 0.9458], ["O", 0.4382, 0.7579, 0.9569], ["O", 0.6621, 0.9858, 0.7303], ["Hf", 0.0313, 0.2298, 0.6199], ["Hf", 0.4043, 0.5839, 0.7044], ["O", 0.6368, 0.6128, 0.4716], ["O", 0.7003, 0.699, 0.6117], ["O", 0.2386, 0.7329, 0.8821], ["O", 0.337, 0.0562, 0.8684], ["O", 0.7085, 0.0687, 0.9698], ["O", 0.0263, 0.5767, 0.8862], ["Hf", 0.2363, 0.6817, 0.6238], ["O", 0.8843, 0.3606, 0.8563], ["O", 0.099, 0.0991, 0.6644], ["O", 0.2084, 0.524, 0.9531], ["O", 0.9934, 0.94, 0.6013], ["O", 0.4767, 0.9608, 0.505], ["O", 0.2128, 0.5515, 0.8215], ["O", 0.8433, 0.0608, 0.6675], ["O", 0.2313, 0.5928, 0.5624], ["O", 0.1268, 0.1207, 0.9858], ["Hf", 0.7639, 0.6517, 0.6752], ["O", 0.793, 0.4846, 0.9482], ["O", 0.1338, 0.6351, 0.464], ["O", 0.2499, 0.8791, 0.7981], ["O", 0.857, 0.2247, 0.5982], ["O", 0.3664, 0.3629, 0.5872], ["O", 0.9912, 0.0854, 0.844], ["O", 0.7314, 0.5689, 0.7363], ["Al", 0.5942, 0.8619, 0.856], ["O", 0.3031, 0.7788, 0.4974], ["Hf", 0.4467, 0.3141, 0.7507], ["Hf", 0.3726, 0.249, 0.8788], ["Al", 0.8266, 0.0471, 0.8343], ["O", 0.4611, 0.7632, 0.8554], ["O", 0.0631, 0.5573, 0.7326], ["Hf", 0.2578, 0.8481, 0.7202], ["O", 0.5797, 0.9443, 0.6438], ["O", 0.1829, 0.1547, 0.5861], ["O", 0.0692, 0.3405, 0.6727], ["O", 0.061, 0.6061, 0.6246], ["O", 0.238, 0.5496, 0.6711], ["O", 0.7655, 0.2904, 0.5005], ["O", 0.485, 0.1335, 0.7575], ["O", 0.0941, 0.3677, 0.5788], ["Al", 0.0759, 0.7341, 0.8919], ["Hf", 0.5215, 0.7696, 0.627], ["O", 0.3713, 0.4276, 0.8837], ["Hf", 0.7417, 0.3392, 0.5614], ["O", 0.6107, 0.4824, 0.5605], ["O", 0.7906, 0.7028, 0.8828], ["O", 0.4368, 0.4934, 0.4935]]}, "definitions": "The barrier for holes is the channel's valence edge less the insulator's, and that for electrons is the insulator's conduction edge less the channel's. By our own rule, the glass's valence edge passes over one filled level for every 20 anions, which in oxides usually puts it 0.2 to 0.7 eV under the highest, and with nitrogen can put it further. Its conduction edge passes over up to as many empty levels that are spread over fewer than ten atoms.", "run_times": ["r²SCAN and HSE06 on the channel's crystal in our DFT code (8 atoms): 26 s on 16 vCPUs (Intel Xeon).", "melt, quench and vibrations of the glass with PET-MAD, 6 runs (116 atoms): 1,861 to 2,797 s each on 4 vCPUs (AMD EPYC).", "r²SCAN relaxation of the glass in our DFT code, 6 runs (116 atoms): 190 to 754 s each on 16 vCPUs (AMD EPYC, Intel Xeon).", "levels of the glass in our DFT code, once with HSE06 and twice with dielectric-dependent PBE0, 6 runs (116 atoms): 586 to 992 s each on 16 vCPUs (AMD EPYC, Intel Xeon).", "melt and quench of the insulator on the channel with PET-MAD, 10 runs (220 atoms): 647 to 1,498 s each on 16 vCPUs (AMD EPYC, Intel Xeon).", "r²SCAN relaxation of the stack in our DFT code, 10 runs (220 atoms): 122 to 274 s each on 16 vCPUs (AMD EPYC, Intel Xeon)."]}